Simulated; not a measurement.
{"formula": "Cs2La2ZrSe6", "space_group": "C2/m", "property": "spin–orbit splittings at the band edges", "method": {"name": "r²SCAN with spin–orbit coupling", "program": "dft", "known_error": "In our tests on 11 semiconductors with no atom heavier than tellurium, r²SCAN's split-off energies were typically 5% under the measured ones (in Carrier and Wei, arXiv:cond-mat/0403409), while its gaps are usually too narrow, and its spin splittings have had only one test against measurement (Sakano et al., arXiv:1205.3005)."}, "notes": ["The bands, and so the gap, were made self-consistent with spin–orbit coupling, with no atom moved.", "The crystal has an inversion, which with time reversal keeps every level twofold, so no band's spins are split.", "Coordinates of k are in the reciprocal axes of the conventional cell.", "The remaining notes are on the crystal's structure and ground state.", "The gap in r²SCAN+rVV10 is typically 20 to 30% too narrow, by our tests."], "structure": {"cell": {"a": 7.393, "b": 12.658, "c": 8.8, "beta": 106.87}, "sites": [["Cs", "4g", 0, 0.1729, 0], ["La", "4h", 0, 0.3336, 0.5], ["Zr", "2c", 0, 0, 0.5], ["Se", "4i", 0.2389, 0, 0.3152], ["Se", "8j", 0.2179, 0.1524, 0.6859]], "relaxed_in": "r²SCAN+rVV10", "starting_structure": "a calculated one from the Alexandria database"}, "values": {"r²SCAN_gap_without_the_coupling_eV": 2.11, "r²SCAN_gap_with_the_coupling_eV": 1.99, "valence_top_at": "Γ", "conduction_bottom_at": "zone-boundary point k = (0, 1, 0)", "valence_spin_splitting_meV": 0, "valence_spin_splitting_coefficient_α_eV_Å": 0, "conduction_spin_splitting_meV": 0, "conduction_spin_splitting_coefficient_α_eV_Å": 0}, "ground_state": {"method": "r²SCAN+rVV10", "program": "dft", "energy_above_hull_meV_per_atom": 42, "magnetic_order": "none"}, "notes_on_the_results": {"notes": ["Without the coupling, neither edge is a threefold level that lies clear of the other bands, so no split-off energy is given."]}, "run_times": {"this_property": ["r²SCAN single point, 2 runs (11 atoms): 9 s (24 k-points) and 21 s (100 k-points) on 4 vCPUs (AMD EPYC).", "r²SCAN single point with band energies (11 atoms, 24 k-points, bands at 77 k-points): 6 s on 16 vCPUs (AMD EPYC).", "r²SCAN single point with band energies (11 atoms, 24 k-points, bands at 10 k-points): 13 s on 4 vCPUs (AMD EPYC).", "r²SCAN+SOC single point with band energies (11 atoms, 24 k-points, with a search for the band edges over many further k-points): 23 s on 16 vCPUs (AMD EPYC).", "Together these used 11 vCPU-minutes."]}}